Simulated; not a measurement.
{"formula": "MnSO4", "space_group": "Cmcm", "property": "relaxed structure and ground state", "method": {"name": "BLYP", "program": "dft", "in_general": "The crystal is relaxed with density functional theory in a plane-wave PAW code, using BLYP, a GGA functional, with spin. DFT starts from a learned potential's guess (PET-MAD or PET-OMat) where that lies near the starting structure, and from the starting structure too where the guess goes far. A few collinear magnetic orders are tried wherever a moment survives, and the relaxation keeps the starting symmetry unless such an order lowers it. All this is at 0 K, for perfectly ordered crystals, without zero-point energy, spin–orbit coupling, a Hubbard U or long-range dispersion forces."}, "structure": {"cell": {"a": 5.375, "b": 8.298, "c": 7.027}, "sites": [["Mn", "4a", 0, 0, 0], ["S", "4c", 0, 0.344, 0.25], ["O", "8f", 0, 0.2445, 0.0744], ["O", "8g", 0.2301, 0.4509, 0.25]], "relaxed_in": "BLYP", "starting_structure": "a measured one from the Crystallography Open Database", "before_relaxation": {"space_group": "Cmcm", "cell": {"a": 5.267, "b": 8.046, "c": 6.848}, "sites": [["Mn", "4a", 0, 0, 0], ["S", "4c", 0, 0.35, 0.25], ["O", "8f", 0, 0.25, 0.058], ["O", "8g", 0.25, 0.469, 0.25]]}}, "values": {"volume_Å3_per_atom": 13.06, "density_g_per_cm3": 3.2, "formation_energy_eV_per_atom": -1.371, "band_gap_eV": 2.22, "least_direct_gap_eV": 2.29, "magnetic_order": "antiferromagnetic", "net_spin_moment_μB_per_formula_unit": 0.0, "largest_atomic_spin_moment_μB": 4.12}, "measured": ["Measured at an unlisted temperature: a = 5.267 Å, b = 8.046 Å and c = 6.848 Å (Neues Jahrbuch für Mineralogie. Monatshefte, page 210, 1958; COD 1538523). The relaxed volume is 8.0% larger. In the measured cell, the relaxed fractional coordinates put every atom within 0.18 Å of its measured place. One S atom's 4 nearest O in the measured crystal lie at a mean of 1.58 Å, and in the relaxed one the same atoms lie at a mean of 1.50 Å. Either the calculation or the measurement may be at fault, since published coordinates are often much less sure than the cell."], "notes_on_the_results": {"notes": ["Relaxed MnSO₄: space group Cmcm, 12 atoms in the primitive cell, 13.06 Å³ per atom, 3.20 g/cm³", "Neighbours: Mn has 6 O (2 at 2.10 and 4 at 2.31 Å) [MnO₆ octahedron, uneven bonds, angles 78 to 102°]. S has 4 O (2 at 1.48 and 2 at 1.52 Å). O1 has 1 S at 1.48 Å and 1 Mn at 2.10 Å (S–O–Mn 138°). O2 has 1 S at 1.52 Å and 2 Mn at 2.31 Å. The shortest Mn–Mn distance is 3.51 Å.", "Formation energy: −1.371 eV per atom, from α-Mn (space group I-43m, taken as ferrimagnetic, unlike the real metal), orthorhombic S₈ (space group Fddd) and O₂ molecules.", "Magnetism: antiferromagnetic, with no net moment. Spins are opposed in all of the Mn–Mn pairs at 3.51 Å and in none at 4.94 Å. The spins form alternating (001) layers, 3.5 Å apart. The moments within atomic spheres, whose radii are about 0.4 of each atom's shortest bond and so grow with it, are Mn ±4.12 μB.", "This is the lowest state found from nine collinear starts. On the structure relaxed from parallel spins, rougher runs with fewer k-points give the states these energies in meV per Mn, by the share of Mn–Mn pairs that are opposed: this order (all at 3.52 Å and none at 4.94 Å), −20; all at 3.52 Å and half at 4.94 Å, −17.2; half at 3.52 Å and half at 4.94 Å, −13.7; none at 3.52 Å and all at 4.94 Å, −12.5; parallel, 0. With each relaxed and with the full k-points, this state lies 20 meV per Mn below parallel spins. The list leaves out further states, from −10.7 up.", "Band gap (BLYP): 2.22 eV, indirect, from the zone-boundary point k = (0.5, 0.5, 0.5) to the zone-boundary point k = (0, 1, 0.5). The least direct gap is 2.29 eV, at the zone-boundary point k = (0, 1, 0.5). Here k is in the reciprocal axes of the conventional cell."]}, "run_times": {"this_calculation": ["BLYP single point, 14 runs (spin-polarised): from 5 s (12 atoms, 48 k-points, light settings) to 15 s (12 atoms, 240 k-points) on 4 vCPUs (AMD EPYC), summing to 2.0 min.", "BLYP relaxation (12 atoms, 60 k-points, spin-polarised, 7 steps): 12 s on 4 vCPUs (AMD EPYC).", "BLYP relaxation (12 atoms, 240 k-points, spin-polarised, 5 steps): 11 s on 16 vCPUs (Intel Xeon).", "BLYP single point with band energies, 3 runs (12 atoms, 240 k-points, spin-polarised): from 6 s (bands at 15 k-points) to 12 s (bands at 130 k-points) on 16 vCPUs, summing to 26 s.", "Together these used 19 vCPU-minutes."]}}